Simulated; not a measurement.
{"material": "amorphous SiO₂/largely crystalline HfO₂ with an oxide layer of 50% Lu and 50% V", "family": "dipole layers between amorphous silica and largely crystalline hafnia", "design": {"dopant": "V", "codopant": "Lu", "share": 50}, "added_cations_1e14_per_cm2": {"Lu": 3.63, "V": 3.63}, "method": "Learned potentials made this structure. NEP89 quenched the two films, and PET-MAD relaxed them, and then, with every mass set to 25 u, melted the middle of the stack at 5000 K, held it at 3200 K for 4.5 ps, cooled it to 1400 K in 9 ps and then to 100 K, and relaxed it. r²SCAN at 500 eV (PAW, Γ point, dipole correction) then relaxed it for up to 12 steps, towards 0.12 eV/Å. Atoms tagged 0 stayed where the potentials put them, and those tagged 2 moved as one body. The undoped stacks' and crystalline oxides' values were calculated beforehand in the DFT code, with the same PAW files. A threshold shift is the vacuum step of a blank, which is the same stack with a layer of HfO₂, less this stack's.", "check_against_measurements": "This method missed its check: for six elements, differences between mean shifts were 0.32 V off, where 0.25 was allowed and predicting no change gives 0.44. That supports a large change's direction, and not its size. The other quantities are unchecked. No measured shift was compared for Lu. No measured shift was compared for V.", "limits": "There is no silicon channel, gate metal or fixed charge, and the layer was put at the interface by hand. The potentials have no explicit long-range electrostatics. PET-MAD's energies favour large dipoles more than r²SCAN's do, so it probably exaggerates differences between layers. The slab's free faces can set its gap. The melt's height is fixed by an assumed volume for each oxide, which the added thickness mostly repeats.", "note": "This is one small glass. Its step scatters from glass to glass by 0.6 to 1.2 V, depending on the layer, so only the mean of many is a prediction. A state's shares are as the DFT code divides it among the atoms, and another division would give other shares.", "zero_of_the_shifts": "The blank only adds HfO₂ to HfO₂, which should shift nothing, yet its vacuum step lies 0.26 ± 0.05 V from that of the stack with no layer, for an unknown cause. So the zero of these shifts is unsure by about that much, and those from the blank were mostly more negative than the measured ones. This layer's mean shift is negative from the blank and positive from the stack with no layer, so the calculation doesn't show which way it moves a threshold.", "threshold_shift_of_all_cells_V": {"mean": -0.132, "standard_error": 0.076, "cells": 128, "mean_from_the_stack_with_no_layer": 0.132}, "r2SCAN": {"vacuum_step_hafnia_less_silica_eV": -2.499, "slab_gap_eV": 2.066, "highest_filled_state_shares": {"O": 0.9, "Si": 0.03, "Hf": 0.0, "Lu": 0.06, "V": 0.0}, "lowest_empty_state_shares": {"O": 0.23, "Si": 0.0, "Hf": 0.02, "Lu": 0.02, "V": 0.73}, "threshold_shift_V": 1.204, "largest_force_left_eV_per_angstrom": 0.105, "dopants": {"Lu": {"effective_coordination_number": 4.93, "oxygen_bond_angstrom": 2.212, "share_of_its_oxygens_on_Si": 0.3, "share_of_its_oxygens_on_Hf": 0.5}, "V": {"effective_coordination_number": 3.92, "oxygen_bond_angstrom": 1.729, "share_of_its_oxygens_on_Si": 0.33, "share_of_its_oxygens_on_Hf": 0.39}}, "Si_O_Si_bridges": 40, "oxygens_on_one_Si": 16, "O_O_bonds": 0}, "structure_from_the_learned_potentials": {"cell_angstrom": [10.5, 10.5, 29.0], "elements": "O O Si O O O O Si O O O Si O O O Si O Si Si O O O O O O O Si O Si Si O O O Si O O Si O Si O Si O O O O Si O O Si O Si O O O O Si O O Si O O Si Si O O Si Si O Si Si O O O O Hf O O O O O O O O O Hf Hf O Hf Hf O O Hf O Hf O O O Hf O Hf Hf O O O O O O Hf Hf O O O Hf Hf O O Hf O Hf O O Hf O O O Hf O O O O Hf Hf O Hf O O O Hf O O O O Hf Hf Lu O O O O Lu O O Lu O O V O O O O O O V V Lu O V O", "tags": "100010011000011001001011001001101010111110011001111100111000010011110011221211122212221211122112112121212221221112121211222212211112221121112121111111111111111111111111", "positions_angstrom": [[6.393, 9.251, 9.674], [10.329, 9.98, 5.266], [3.38, 1.358, 5.969], [6.757, 5.049, 8.163], [0.647, 9.426, 9.86], [6.169, 8.656, 5.466], [4.841, 9.188, 7.648], [4.182, 7.205, 10.462], [7.551, 2.266, 12.371], [3.032, 5.545, 5.041], [8.821, 7.913, 5.342], [7.364, 7.682, 6.01], [7.902, 3.769, 6.194], [8.015, 7.455, 10.234], [0.622, 5.886, 12.095], [0.332, 0.782, 6.085], [10.494, 8.426, 7.375], [4.007, 2.12, 9.026], [10.331, 9.633, 8.464], [9.469, 2.91, 8.19], [0.099, 2.557, 10.595], [4.723, 3.605, 8.79], [4.958, 6.174, 9.506], [4.905, 0.79, 9.471], [10.488, 4.592, 6.486], [1.016, 7.548, 5.076], [10.159, 3.589, 9.502], [3.54, 8.05, 5.704], [9.413, 3.357, 6.63], [5.606, 8.225, 13.028], [1.587, 8.381, 12.145], [0.295, 0.471, 7.688], [2.85, 2.23, 10.081], [10.304, 8.426, 5.744], [5.067, 7.37, 11.79], [1.853, 0.997, 5.649], [0.454, 9.343, 11.483], [7.186, 8.41, 12.786], [3.836, 6.533, 14.738], [8.451, 6.26, 12.512], [1.94, 6.813, 12.189], [9.912, 2.078, 5.762], [6.963, 6.157, 5.706], [6.298, 4.17, 10.786], [0.838, 4.598, 8.949], [3.625, 4.202, 5.807], [1.872, 6.428, 7.207], [2.805, 6.473, 10.88], [7.667, 8.519, 9.05], [3.882, 8.709, 9.915], [5.711, 4.732, 9.373], [8.391, 6.223, 16.719], [3.558, 1.579, 7.576], [3.666, 2.724, 5.118], [6.071, 4.154, 13.452], [4.941, 9.71, 9.166], [2.65, 0.641, 13.399], [4.324, 0.111, 5.502], [2.386, 6.914, 5.723], [5.187, 4.408, 6.175], [7.48, 7.823, 7.609], [8.272, 7.728, 11.817], [4.714, 9.126, 6.047], [2.556, 3.998, 7.031], [9.561, 8.656, 11.896], [6.905, 6.428, 17.376], [6.276, 3.211, 12.13], [2.726, 6.528, 13.571], [6.7, 4.818, 6.552], [1.29, 4.928, 7.443], [3.516, 2.322, 15.16], [8.778, 9.68, 8.894], [6.41, 5.809, 23.894], [1.16, 8.563, 22.134], [5.343, 6.521, 20.041], [1.151, 5.836, 21.943], [10.005, 10.272, 14.733], [0.503, 2.086, 14.067], [4.935, 2.226, 12.139], [4.664, 8.565, 22.122], [4.662, 0.59, 21.937], [6.41, 0.559, 23.89], [2.315, 3.743, 13.076], [2.907, 5.811, 23.888], [9.912, 9.683, 22.431], [8.158, 1.846, 23.527], [0.963, 10.287, 18.317], [8.159, 7.095, 23.524], [1.18, 8.862, 19.635], [2.46, 4.219, 20.14], [5.036, 9.7, 13.215], [4.66, 1.848, 23.521], [4.658, 3.314, 22.132], [4.715, 10.482, 19.737], [6.166, 4.632, 20.317], [9.91, 8.248, 23.959], [4.734, 2.763, 17.268], [1.598, 2.456, 19.958], [6.408, 8.251, 23.946], [3.075, 1.516, 17.251], [4.659, 7.1, 23.516], [4.192, 4.934, 15.029], [6.407, 3.0, 23.955], [6.664, 9.708, 20.285], [1.156, 3.311, 22.131], [9.907, 5.806, 23.894], [8.166, 8.56, 22.134], [5.986, 3.614, 15.35], [9.905, 4.43, 22.424], [9.906, 2.998, 23.952], [8.55, 0.278, 18.515], [1.684, 2.856, 17.971], [8.287, 1.559, 19.933], [2.906, 4.431, 22.424], [10.087, 2.425, 20.066], [2.913, 8.25, 23.945], [4.62, 1.039, 13.637], [9.913, 0.558, 23.903], [8.306, 8.84, 19.298], [2.88, 9.68, 20.382], [2.907, 3.0, 23.951], [2.913, 9.683, 22.42], [8.165, 0.584, 21.946], [4.661, 5.835, 21.939], [9.836, 9.626, 20.4], [1.158, 1.847, 23.523], [2.914, 0.559, 23.888], [9.555, 1.752, 16.466], [9.558, 3.881, 13.106], [6.354, 4.876, 17.189], [4.002, 8.082, 17.601], [6.41, 4.432, 22.426], [8.156, 3.307, 22.131], [1.156, 7.097, 23.523], [4.803, 8.352, 19.425], [10.032, 7.545, 19.118], [8.157, 5.834, 21.942], [10.044, 10.41, 16.86], [4.083, 10.169, 17.673], [3.333, 1.508, 19.349], [1.155, 0.588, 21.942], [1.639, 4.353, 15.76], [6.416, 9.683, 22.421], [5.95, 3.433, 18.75], [2.227, 5.197, 18.082], [2.233, 7.497, 18.591], [0.41, 7.848, 16.41], [3.165, 7.01, 16.112], [4.284, 5.831, 18.625], [1.717, 2.082, 11.728], [7.14, 6.903, 18.992], [5.164, 7.334, 14.318], [9.266, 3.748, 17.062], [9.19, 4.637, 10.365], [6.123, 1.683, 14.85], [9.91, 7.054, 17.384], [1.678, 0.494, 15.94], [6.116, 1.662, 19.694], [5.823, 7.511, 16.896], [7.922, 3.134, 18.61], [0.106, 5.408, 17.703], [7.963, 3.608, 15.411], [2.754, 3.828, 14.668], [1.036, 0.546, 14.264], [8.692, 2.045, 14.115], [8.752, 8.717, 17.331], [9.591, 5.066, 12.005], [0.541, 0.257, 12.221]]}, "structure_after_r2SCAN": {"cell_angstrom": [10.5, 10.5, 29.0], "elements": "O O Si O O O O Si O O O Si O O O Si O Si Si O O O O O O O Si O Si Si O O O Si O O Si O Si O Si O O O O Si O O Si O Si O O O O Si O O Si O O Si Si O O Si Si O Si Si O O O O Hf O O O O O O O O O Hf Hf O Hf Hf O O Hf O Hf O O O Hf O Hf Hf O O O O O O Hf Hf O O O Hf Hf O O Hf O Hf O O Hf O O O Hf O O O O Hf Hf O Hf O O O Hf O O O O Hf Hf Lu O O O O Lu O O Lu O O V O O O O O O V V Lu O V O", "tags": "100010011000011001001011001001101010111110011001111100111000010011110011221211122212221211122112112121212221221112121211222212211112221121112121111111111111111111111111", "positions_angstrom": [[6.382, 9.284, 9.659], [10.329, 9.98, 5.266], [3.38, 1.358, 5.969], [6.757, 5.049, 8.163], [0.656, 9.428, 9.854], [6.169, 8.656, 5.466], [4.841, 9.188, 7.648], [4.198, 7.258, 10.476], [7.516, 2.455, 12.416], [3.032, 5.545, 5.041], [8.821, 7.913, 5.342], [7.364, 7.682, 6.01], [7.902, 3.769, 6.194], [8.021, 7.52, 10.246], [0.602, 5.985, 12.047], [0.332, 0.782, 6.085], [10.494, 8.426, 7.375], [4.009, 2.133, 9.006], [10.331, 9.633, 8.464], [9.469, 2.91, 8.19], [0.057, 2.648, 10.643], [4.723, 3.605, 8.79], [4.959, 6.223, 9.509], [4.878, 0.804, 9.487], [10.488, 4.592, 6.486], [1.016, 7.548, 5.076], [10.133, 3.632, 9.493], [3.54, 8.05, 5.704], [9.413, 3.357, 6.63], [5.625, 8.353, 13.05], [1.634, 8.441, 12.146], [0.295, 0.471, 7.688], [2.804, 2.285, 9.996], [10.304, 8.426, 5.744], [5.083, 7.551, 11.781], [1.853, 0.997, 5.649], [0.485, 9.372, 11.473], [7.206, 8.517, 12.794], [3.809, 6.688, 14.778], [8.44, 6.341, 12.508], [1.941, 6.866, 12.212], [9.912, 2.078, 5.762], [6.963, 6.157, 5.706], [6.28, 4.25, 10.768], [0.832, 4.615, 8.951], [3.625, 4.202, 5.807], [1.872, 6.428, 7.207], [2.872, 6.478, 10.97], [7.658, 8.55, 9.036], [3.849, 8.737, 9.896], [5.687, 4.768, 9.351], [8.623, 6.742, 16.552], [3.558, 1.579, 7.576], [3.666, 2.724, 5.118], [5.888, 4.336, 13.387], [4.923, 9.728, 9.156], [2.695, 0.778, 13.386], [4.324, 0.111, 5.502], [2.386, 6.914, 5.723], [5.187, 4.408, 6.175], [7.48, 7.823, 7.609], [8.277, 7.818, 11.82], [4.714, 9.126, 6.047], [2.556, 3.998, 7.031], [9.592, 8.707, 11.919], [7.124, 6.945, 17.186], [6.212, 3.34, 12.123], [2.634, 6.6, 13.666], [6.7, 4.818, 6.552], [1.29, 4.928, 7.443], [3.461, 2.578, 15.122], [8.777, 9.703, 8.882], [6.669, 6.383, 23.758], [1.419, 9.137, 21.998], [5.632, 7.075, 19.913], [1.411, 6.409, 21.806], [9.967, 10.592, 14.72], [0.559, 2.265, 13.851], [4.928, 2.284, 12.116], [4.923, 9.139, 21.986], [4.922, 1.164, 21.801], [6.669, 1.133, 23.754], [2.453, 3.89, 12.889], [3.167, 6.384, 23.752], [10.172, 10.257, 22.295], [8.417, 2.42, 23.391], [1.237, 10.87, 18.258], [8.418, 7.669, 23.388], [1.441, 9.405, 19.535], [2.734, 4.77, 20.048], [5.09, 9.823, 13.379], [4.919, 2.422, 23.384], [4.918, 3.888, 21.995], [4.942, 11.035, 19.567], [6.444, 5.17, 20.186], [10.169, 8.822, 23.823], [4.866, 3.229, 17.195], [1.812, 3.016, 19.857], [6.667, 8.824, 23.81], [3.136, 1.954, 17.156], [4.919, 7.674, 23.379], [4.06, 5.107, 15.16], [6.667, 3.574, 23.819], [6.884, 10.232, 20.163], [1.415, 3.885, 21.995], [10.166, 6.38, 23.758], [8.425, 9.134, 21.998], [5.996, 3.901, 15.299], [10.164, 5.004, 22.288], [10.166, 3.572, 23.816], [8.824, 0.811, 18.479], [1.87, 3.418, 17.877], [8.494, 2.199, 19.768], [3.165, 5.005, 22.288], [10.304, 3.021, 19.998], [3.172, 8.823, 23.809], [4.648, 1.196, 13.68], [10.172, 1.131, 23.767], [8.54, 9.368, 19.225], [3.151, 10.192, 20.26], [3.166, 3.573, 23.815], [3.172, 10.256, 22.284], [8.424, 1.158, 21.81], [4.92, 6.409, 21.802], [10.117, 10.106, 20.287], [1.417, 2.42, 23.387], [3.173, 1.132, 23.752], [9.72, 2.21, 16.342], [9.553, 4.023, 13.093], [6.514, 5.418, 17.009], [4.243, 8.594, 17.448], [6.669, 5.005, 22.289], [8.415, 3.88, 21.995], [1.416, 7.671, 23.387], [5.057, 8.888, 19.237], [10.28, 8.044, 18.998], [8.416, 6.408, 21.806], [10.235, 10.884, 16.794], [4.259, 10.678, 17.518], [3.492, 1.999, 19.258], [1.414, 1.162, 21.806], [1.27, 4.411, 15.35], [6.675, 10.257, 22.284], [6.168, 4.02, 18.577], [2.49, 5.8, 18.071], [2.508, 8.001, 18.557], [0.637, 8.5, 16.366], [3.271, 7.301, 16.169], [4.571, 6.324, 18.549], [1.747, 2.166, 11.672], [7.371, 7.417, 18.808], [5.162, 7.388, 14.286], [9.527, 4.272, 16.725], [9.157, 4.71, 10.32], [6.101, 1.947, 14.882], [10.142, 7.598, 17.269], [1.684, 0.818, 15.844], [6.336, 2.228, 19.531], [6.036, 8.049, 16.724], [8.155, 3.698, 18.397], [0.387, 5.977, 17.48], [7.975, 3.907, 15.31], [2.636, 4.039, 14.518], [1.038, 0.732, 14.149], [8.707, 2.245, 14.11], [8.92, 9.221, 17.273], [9.57, 5.162, 11.95], [0.598, 0.299, 12.19]]}, "run_times": ["melt and quench of 2 cells with the learned potential PET-MAD, 64 runs (168 atoms): 2,407 to 5,410 s each on 4 vCPUs (AMD EPYC, Intel Xeon).", "r²SCAN relaxation, 128 runs (168 atoms): 108 to 1,601 s each on 16 vCPUs (AMD EPYC, Intel Xeon).", "HSE06 single point, 4 runs (168 atoms): 664 to 1,218 s each on 16 vCPUs (AMD EPYC, Intel Xeon)."]}